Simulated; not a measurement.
{"formula": "Sr2MgWO6", "space_group": "I4/m", "property": "lattice thermal conductivity", "of": {"temperature_K": 600}, "method": {"name": "the phonons' Boltzmann equation with three-phonon, four-phonon and isotope scattering, and wave-like tunnelling between branches, on forces from r²SCAN", "program": "The DFT code, phono3py 4.13 and FourPhonon 1.3, with our own scripts for the force constants", "known_error": "In our tests near 300 K, some in PBEsol, crystals that were too anharmonic for this method or had imaginary modes came out at 0.3 to 4 times the measured value."}, "notes": ["The crystal is taken as perfectly ordered, and any mixing of its elements on one kind of site, as in a solid solution, would usually lower the conductivity, and greatly if their masses differ widely.", "An element's sites are numbered in the order in which the structure lists them.", "Wavevectors q are in the reciprocal axes of the conventional cell.", "The values leave out spin–orbit coupling.", "The remaining notes are on the crystal's structure and ground state.", "In a wide-gap oxide of Ti, V, Nb, Ta, Mo or W, the gap in r²SCAN is typically 0 to 15% below the measured edge of absorption, by our tests."], "caution": "Some of these results are doubtful; see the notes after them.", "structure": {"cell": {"a": 5.57, "c": 7.971}, "sites": [["Sr", "4d", 0, 0.5, 0.25], ["Mg", "2a", 0, 0, 0], ["W", "2b", 0, 0, 0.5], ["O", "4e", 0, 0, 0.259], ["O", "8h", 0.2238, 0.2946, 0]], "relaxed_in": "r²SCAN", "starting_structure": "a calculated one from the Materials Project"}, "values": {"conductivity_W_per_m_K": null}, "ground_state": {"method": "r²SCAN", "program": "dft", "energy_above_hull_meV_per_atom": 0, "magnetic_order": "none"}, "notes_on_the_results": {"notes": ["The conductivity isn't settled, since at 600 K the calculated widths of its phonons are on average 8.1% of their frequencies, and we trust this perturbation theory only up to 8%. The fitted force constants give no imaginary phonon.", "The solution itself came to 1.68 W/(m K), as a mean over directions. That and the figures below may be far off, and count as no values. In our tests, crystals that were too anharmonic mostly came out at 0.4 to 0.9 times their measured conductivities, but CuI at 4 times. The force constants were fitted to the forces in 128 randomly displaced supercells, with Born charges found by perturbation theory with r²SCAN.", "By direction, the solution came to 1.59 W/(m K) in the plane of a and b, and 1.84 along c.", "The heat capacity is 3.12 MJ/(m³ K). In displacements as large as classical thermal motion's, the cubic forces are 19% of the harmonic ones. The strongest bonds set that figure, which says little of a loosely held atom. Over all the modes, most of which carry little heat, the phonons' widths are on average 8.1% of their frequencies. Four-phonon collisions make 27% of the scattering of those that carry the heat.", "Half of the heat is carried by phonons below 101 cm⁻¹, and nine tenths below 418, in a spectrum that reaches 850 and whose widest gap runs from 493 to 578. Half is carried by free paths of over 0.87 nm, in modes that hold 6.8% of the heat capacity. Half is carried by phonons that are faster than 2.5 km/s, and half by those that live longer than 0.52 ps. These medians follow whichever modes still carry the heat, so more scattering can raise them.", "By frequency, in steps of 100 cm⁻¹ from zero, the shares of the heat are 49, 18, 8, 13, 6 and 2%, with 5% above 600. By branch, counted from the lowest at each wavevector, the first 6 carry 13, 24, 8, 7, 3 and 2%, and the other 24 together 44%.", "These are the 8 modes with the largest shares of the heat on this mesh of 810 wavevectors, each with its number of equivalent wavevectors, its frequency, speed and lifetime, and their joint share: branch 2 at q = (1/9, 0, 0), ×4, 23 cm⁻¹, 3.4 km/s, 16 ps, 4.8%; branch 3 at q = (0, 0, 1/5), ×2, 52 cm⁻¹, 5.9 km/s, 3.3 ps, 2.1%; branch 2 at q = (1/9, 0, 1/5), ×8, 37 cm⁻¹, 3.2 km/s, 3.4 ps, 1.9%; branch 2 at q = (1/9, 1/9, 1/5), ×8, 45 cm⁻¹, 3.3 km/s, 3.3 ps, 1.7%; branch 2 at q = (1/9, 1/9, 0), ×4, 34 cm⁻¹, 3.4 km/s, 5.4 ps, 1.5%; branch 4 at q = (1/9, 1/9, 0), ×4, 58 cm⁻¹, 5.8 km/s, 1.8 ps, 1.4%; branch 1 at q = (1/9, 0, 1/5), ×8, 35 cm⁻¹, 3.0 km/s, 2.9 ps, 1.4%; branch 3 at q = (1/9, 0, 0), ×4, 42 cm⁻¹, 6.1 km/s, 1.2 ps, 1.2%. The modes nearest Γ also stand for the longer waves that the mesh misses, so their shares, and those of the lowest frequencies, depend on the mesh. The four-phonon rates are sampled at random, so the lifetime and share of a mode that is scattered mostly that way can be far off.", "It would be 30% higher without four-phonon scattering, the same with one isotope of each element, and 1% lower by relaxation times, which treat every collision as resisting the flow. Tunnelling between modes gives 39% of it, or 0.65 W/(m K), which is left out of the shares of the heat above. Our own correction for the longest sound waves, which phono3py's mesh samples poorly, gives 5% of the conductivity. In grains of 100 nm, whose walls scatter every phonon, it is 1.62 W/(m K), or 96% as much. Of the heat in those grains, tunnelling aside, half is carried below 110 cm⁻¹ and nine tenths below 422, and the lowest three branches carry 42%. With the bulk crystal's tunnelling, the conductivity within such a grain is 1.53 W/(m K) along a, 1.53 along b and 1.79 along c. Tunnelling isn't calculated again for the mean values without four-phonon scattering, with one isotope of each element and in grains, but is held at 0.65 W/(m K).", "By the fitted force constants, the lowest optical mode at Γ is 44 cm⁻¹, with 95% of its kinetic energy on O (51% on O1 and 44% on O2); and the lowest mode of the waves that double the cell, at q = (1/2, 1/2, 0), is 45 cm⁻¹, with 75% of its kinetic energy on O (38% on O1 and 37% on O2) and 25% on Sr.", "At 600 K its phonons are strongly damped. Heat then also shifts their frequencies, which is left out, and can change the value by a third or more.", "A separate calculation of its harmonic spectrum, by frozen waves, found no imaginary mode at its own wavevectors."]}, "run_times": {"this_property": ["Drawing of randomly displaced supercells: 2 s on 4 vCPUs (AMD EPYC).", "r²SCAN single point, 118 runs: from 10 s (30 atoms, 9 k-points) to 27 s (50 atoms, 2×2×2 k-mesh) on 4 vCPUs (AMD EPYC), summing to 39 min.", "r²SCAN single point, 14 runs (50 atoms): from 8 s (12 k-points) to 16 s (9 k-points) on 16 vCPUs (AMD EPYC), summing to 2.6 min.", "r²SCAN DFPT permittivity and Born charges with their ground state (10 atoms, 4×4×4 k-mesh, further k-points of its own for the field's response): 18 s on 4 vCPUs (AMD EPYC).", "phono3py and FourPhonon, phonon Boltzmann transport with three-phonon scattering and randomly sampled four-phonon processes, after a fit of force constants to given forces (10 atoms, 810 three-phonon q-points): 2.9 min on 16 vCPUs (AMD EPYC).", "Together these used 4.0 vCPU-hours."]}}